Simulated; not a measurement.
{"formula": "NaPuWO4(SO4)", "space_group": "I-4", "property": "effective masses", "method": {"name": "r²SCAN without spin–orbit coupling or phonons, as the bare bands' conductivity masses, averaged over each edge's carriers at 300 K", "program": "The DFT code and BoltzTraP2 26.3.1"}, "notes": ["A carrier's mass is the harmonic mean over directions.", "The distance to the next band is the least at one k-point, among the states within 0.1 eV of the edge.", "The masses are averaged over magnetic domains.", "A density-of-states mass is that of one band with both spins which would hold as many carriers.", "The moments are held in their order, which a real crystal may have lost at 300 K. Another order, even of nearly the same energy, can halve or double a heavy mass.", "Values are capped at 50 mₑ. A heavier mass is only rough, and the interpolation's noise can make it far too light.", "In reality an actinide's 5f bands are much changed by spin–orbit coupling and by correlation, which are left out, so the figures for any edge that is made of them are only a rough guide.", "The remaining notes are on the crystal's structure and ground state.", "A partly filled 5f shell has several states in r²SCAN, and a calculation can end in one that is up to 0.1 eV per atom above the lowest, with another gap and another ranking of the magnetic orders.", "r²SCAN puts the filled 5f levels of plutonium too high and the empty ones too low, so the real gap may be much wider than r²SCAN's, as it was by 1.5 to 2 eV in our tests of three dioxides.", "r²SCAN can choose the wrong magnetic order, or give one to a crystal that really has none."], "caution": "Some of these results are doubtful; see the notes after them.", "values": {"electron_mass_mₑ": 6.6, "electron_masses_by_direction_mₑ": {"in the ab plane": 6.1, "along c": 7.7}, "electron_density_of_states_mass_mₑ": 3.4, "effective_density_of_conduction_states_at_300_K_per_cm3": 1.5e+20, "conduction_bottom_at": "Γ", "distance_to_the_next_conduction_band_of_its_spin_eV": 0.1, "distance_to_the_conduction_bottom_of_the_other_spin_eV": 1.12, "hole_mass_mₑ": 42, "hole_masses_by_direction_mₑ": {"in the ab plane": 29, "along c": "over 50"}, "hole_density_of_states_mass_mₑ": 19, "effective_density_of_valence_states_at_300_K_per_cm3": 2.1e+21, "valence_top_at": "Γ", "distance_to_the_next_valence_band_of_its_spin_eV": 0.2, "distance_to_the_valence_top_of_the_other_spin_eV": 3.0}, "structure": {"cell": {"a": 5.138, "c": 11.662}, "sites": [["Na", "2a", 0, 0, 0], ["Pu", "2c", 0, 0.5, 0.25], ["W", "2b", 0, 0, 0.5], ["S", "2d", 0, 0.5, 0.75], ["O", "8g", 0.1271, 0.2608, 0.4162], ["O", "8g", 0.1313, 0.7005, 0.8216]], "relaxed_in": "r²SCAN", "starting_structure": "a calculated one from the Open Quantum Materials Database"}, "ground_state": {"method": "r²SCAN", "program": "dft", "energy_above_hull_meV_per_atom": 17, "magnetic_order": "ferromagnetic", "kind_of_order_is_decided_in_this_method": false}, "notes_on_the_results": {"notes": ["Holes, whose edge lies at Γ: 28.6 mₑ in the ab plane and 1300 along c, with a harmonic mean of 42.4. Their density-of-states mass, that of one band with both spins which would hold as many carriers as all their valleys do, is 19.0 mₑ. At the edge's own wavevector, the next band of its spin lies 0.29 eV lower. Among the states within 0.1 eV of the edge, that vertical distance falls to about 0.20 eV. The other spin's edge lies about 3.00 eV lower.", "The gap of these bands, 0.61 eV, is well under HSE06's, 3.15, so their edges may be other states than the real ones, or have other shapes.", "The remaining notes are on the crystal's structure and ground state.", "The ground state's moments on plutonium are the spins alone, without the orbital moments that spin–orbit coupling brings. The real moments on plutonium, and their order, may be quite different, or they may vanish.", "The magnetic order is undecided, since the lowest states are too close to rank with confidence.", "The gap depends on the order: in r²SCAN and on the same k-points, another state, with opposed spins and no net moment, has a gap that is 0.11 eV wider.", "A distortion to a lower symmetry strains the crystal by up to 0.5% and shifts atoms by up to 0.02 Å, which is averaged out in the structure that is given."], "on_the_method": {"known_error": "We have no test on magnets or on bands as narrow as its electrons' and holes', whose masses depend strongly on the functional, and whose real carriers often hop as small polarons."}}, "run_times": {"this_property": ["r²SCAN single point with band energies, 5 runs (12 atoms, 256 k-points, spin-polarised): from 70 s (bands at 1 k-point) to 2.6 min (bands at 320 k-points) on 16 vCPUs (Intel Xeon), summing to 9.5 min.", "BoltzTraP2, band interpolation and Boltzmann transport (12 atoms, 4 bands, 181 irreducible k-points): 3 s on 4 vCPUs (AMD EPYC).", "Together these used 2.5 vCPU-hours."]}}